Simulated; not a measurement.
{"formula": "SiP2O7", "space_group": "P6_3/m", "property": "orbital make-up of the electronic states", "method": {"name": "r²SCAN, with Löwdin's projections of the states", "program": "our DFT code", "known_error": "In our tests on 61 crystals, our DFT code and VASP agreed within 0.05 eV on a centre and 1 point on a share nine times in ten, but another choice of orbitals often changes a share by 10 to 60% of itself, and typically moves a centre by 0.1 eV, or by 0.3 for an early metal's d and 0.7 for a metal's p."}, "notes": ["Our DFT code projects the states on free atoms' orbitals, made orthogonal by Löwdin's method, and our own script averages over energy, so counts and shares are approximate.", "A shell's centre is the mean energy of the middle 80% of its filled states, over all its element's atoms, and its marks are the means around their 10% and 90% points. Its count includes its share of the bonds, so a formally empty shell has one too.", "What a shell has below the lowest energy that is counted, as in the 2s bands of N, O and F, is left out, so its count can be short.", "Energies are from the valence-band top, and states are counted down to −12 eV. A shell may have gaps between its marks, so its centre is a mean and needn't be a level. Weight in a distant band can pull a mark far out, and the centre too.", "The shares of the highest filled and the lowest empty state are means over any states that are degenerate with them. Those within 0.3 eV can differ, since a flatter band nearby can outweigh that state.", "The remaining notes are on the crystal's structure and ground state.", "A real form can lie above another if it is made at high pressure or temperature. DFT can also misrank two forms, as r²SCAN puts rutile above anatase, and hcp Co above bcc.", "The gap in r²SCAN is typically 20 to 30% too narrow, by our tests."], "caution": "Some of these results are doubtful; see the notes after them.", "values": {"filled_shells": {"Si 3p": {"electrons_per_atom": 1.0, "centre_eV": -6.96, "lower_mark_eV": -8.9, "upper_mark_eV": -4.0}, "P 3p": {"electrons_per_atom": 1.1, "centre_eV": -5.99, "lower_mark_eV": -9.9, "upper_mark_eV": -2.2}, "O 2p": {"electrons_per_atom": 5.1, "centre_eV": -3.17, "lower_mark_eV": -8.0, "upper_mark_eV": -0.6}}, "shares_within_0.3_eV_of_the_valence_band_top_percent": {"O 2p": 98, "the rest": 2}, "shares_within_0.3_eV_of_the_conduction_band_bottom_percent": {"O 2p": 5, "P 3p": 4, "Si 3p": 2, "the rest": 89}, "shares_of_the_highest_filled_state_percent": {"O 2p": 99, "the rest": 1}, "shares_of_the_lowest_empty_state_percent": {"O 2p": 4, "P 3p": 3, "the rest": 93}}, "structure": {"cell": {"a": 4.718, "c": 12.032}, "sites": [["Si", "2b", 0, 0, 0], ["P", "4f", "1/3", "2/3", 0.12], ["O", "2c", "1/3", "2/3", 0.25], ["O", "12i", 0.0637, 0.3298, 0.086]], "relaxed_in": "r²SCAN", "starting_structure": "a measured one from the Crystallography Open Database"}, "ground_state": {"method": "r²SCAN", "program": "our DFT code", "energy_above_hull_meV_per_atom": 6, "magnetic_order": "none"}, "notes_on_the_results": {"notes": ["The rest of the states lies in shells that aren't named, such as most elements' outer s, or in no orbital, as between the atoms. At the conduction-band bottom it is so large that the named shells are a poor description.", "The remaining notes are on the crystal's structure and ground state.", "The crystal's relaxation began in space group P6_3 with 20 atoms in the primitive cell, and ended within 0.03 Å of the higher symmetry of space group P6_3/m.", "The crystal lies 6 meV per atom above another structure of this formula, a measured one (COD 8103663) in space group P2_1/c."]}, "run_times": {"this_property": ["Our DFT code, r²SCAN single point with density of states (20 atoms, 108 k-points, 980-point k-mesh for the density of states): 13 s on 16 vCPUs (AMD EPYC)."]}}